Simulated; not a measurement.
{"formula": "CuAl2Si2O7F2", "space_group": "Pnma", "property": "vacancy", "of": {"defect": "F vacancy", "charge": 0}, "method": {"name": "r²SCAN supercell, relaxed in a fixed cell", "program": "dft", "known_error": "In 25 pure metals the vacancy's energy was 0.3 eV from the measured one on average and up to 1.1 eV off, and five vacancies other than O's in compounds with a gap were 0.2 to 1.1 eV too low; no alloy or metallic compound was checked, and of magnetic compounds only two oxides, whose O vacancies were 0.3 and 0.9 eV too high."}, "notes": ["It is in an antiferromagnetic supercell of 112 atoms that repeats every 9.5 Å.", "In the compound the chemical potential of F is at most its element's, and wherever it is lower, the vacancy costs less by as much.", "Only the neutral defect was calculated, though in a crystal with a gap a charged one may cost less.", "The remaining notes are on the crystal's structure and ground state.", "r²SCAN can choose the wrong magnetic order, or give one to a crystal that really has none."], "caution": "Some of these results are doubtful; see the notes after them.", "structure": {"cell": {"a": 8.866, "b": 14.056, "c": 4.757}, "sites": [["Cu", "4c", 0.1449, 0.25, 0.1381], ["Al", "8d", 0.1312, 0.0498, 0.0957], ["Si", "8d", 0.0616, 0.6464, 0.4044], ["O", "4c", 0.4753, 0.25, 0.7564], ["O", "8d", 0.0134, 0.5582, 0.2001], ["O", "8d", 0.0343, 0.1438, 0.3043], ["O", "8d", 0.2425, 0.6464, 0.4666], ["F", "8d", 0.2463, 0.5316, 0.8952]], "relaxed_in": "r²SCAN", "starting_structure": "a calculated one from the Materials Project"}, "values": {"formation_energy_with_its_atom_put_in_its_element_eV": 4.92, "the_same_with_no_atom_moved_eV": 6.41, "element_as": "F₂ molecules", "change_of_net_moment_muB": null}, "ground_state": {"method": "r²SCAN", "program": "dft", "energy_above_hull_meV_per_atom": 7, "magnetic_order": "antiferromagnetic"}, "notes_on_the_results": {"notes": ["Those differ slightly, which adds to the error of any difference between the runs, and can by itself fail a check.", "Relaxing moves the nearest atoms: 2 Al by 0.21 Å outwards.", "It has a net moment of 1.64 μB. This cell's electrons don't divide between the spins in whole numbers, as a lone defect's would, so its moment is unsure. The crystal's gap in r²SCAN is 2.14 eV, and the vacancy leaves 1.0 electrons in it, about 0.4 eV above the valence band, and 1.0 electrons in levels about 0.1 eV under the conduction band. Further filled levels lie up to about 0.3 eV above the valence band. In so small a cell, the vacancy's energy can lie 0.5 eV from a lone one's.", "A learned potential (PET-OMat) gave DFT its first guess, and found no other low minimum by pushing the atoms around this vacancy.", "The remaining notes are on the crystal's structure and ground state.", "Without a U, the gap in r²SCAN of a compound with moments on an open d shell can be several times too narrow."]}, "run_times": {"this_property": ["The learned potential PET-OMat, relaxations of a supercell with a vacancy (111 atoms, 1 defect position): 79 s on 16 vCPUs (Intel Xeon).", "r²SCAN relaxation in a fixed cell, with its SCF unconverged (111 atoms, 8 k-points, spin-polarised): 12 min on 16 vCPUs (AMD EPYC).", "r²SCAN relaxation in a fixed cell (111 atoms, 8 k-points, spin-polarised, 7 steps): 51 min on 32 vCPUs (AMD EPYC).", "r²SCAN single point, 5 runs (spin-polarised): from 19 s (56 atoms, 16 k-points) to 2.3 min (111 atoms, 18 k-points) on 16 vCPUs (AMD EPYC), summing to 5.5 min.", "r²SCAN relaxation in a fixed cell (112 atoms, 8 k-points, spin-polarised, 5 steps): 77 s on 16 vCPUs (AMD EPYC).", "Together these used 33 vCPU-hours.", "Its runs, timed or not, include those on the perfect crystal, but not any shared ones behind its element's energy."]}}